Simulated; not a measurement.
{"formula": "AgZrVO5", "space_group": "C2/c", "property": "band gap under pressure", "method": {"name": "r²SCAN, from cells of slightly less and more volume with the shape and atoms relaxed, at 0 K", "program": "dft", "known_error": "In our tests of r²SCAN on nine mostly stiff crystals without moments, the gap's dE/d ln V was on average 1.0 eV from the measured one and its dE/dP 7 meV per GPa, though a soft crystal's error per GPa can be many times that."}, "notes": ["The remaining notes are on the crystal's structure and ground state.", "r²SCAN puts Cu's and Ag's filled d levels too high, so such a compound's gap is typically 0.8 to 1.5 eV too narrow, and can close."], "caution": "Some of these results are doubtful; see the notes after them.", "structure": {"cell": {"a": 7.407, "b": 8.914, "c": 7.714, "beta": 114.99}, "sites": [["Ag", "4e", 0, 0.3217, 0.25], ["Zr", "4a", 0, 0, 0], ["V", "4e", 0, 0.6652, 0.25], ["O", "4e", 0, 0.0725, 0.25], ["O", "8f", 0.0757, 0.2216, 0.6152], ["O", "8f", 0.1931, 0.4466, 0.8966]], "relaxed_in": "r²SCAN", "starting_structure": "a calculated one from the Alexandria database"}, "values": {"gap_slope_with_pressure_meV_per_GPa": null, "gap_slope_with_log_volume_eV": null, "least_direct_gap_slope_with_log_volume_eV": null, "hydrostatic_bulk_modulus_GPa": 35.0}, "ground_state": {"method": "r²SCAN", "program": "dft", "energy_above_hull_meV_per_atom": 37, "band_gap_eV": 2.27, "magnetic_order": "none"}, "notes_on_the_results": {"notes": ["With 2% less and more volume (steps of 0.02 in ln V), and the shape and atoms relaxed, the pressure changes by +0.68 and −0.72 GPa, which is a bulk modulus of 35.0 GPa. Each 1% of volume changes a by 1.09%, b by −0.18% and c by 0.40%, and the angles too.", "The r²SCAN gap changes by −16 meV when squeezed and by +7 meV when stretched. Those make no single slope. The squeezed side alone gives a dE/d ln V of 0.78 eV and the stretched side 0.36, and neither counts as a result.", "The least direct gap changes by −30 meV when squeezed and by +16 meV when stretched. Those make no single slope. The squeezed side alone gives a dE/d ln V of 1.49 eV and the stretched side 0.79, and neither counts as a result.", "A small strain leads to a lower energy, so the structure may be unstable, and these results are for it with its symmetry kept."]}, "run_times": {"this_property": ["r²SCAN relaxation in a fixed cell, 7 runs (16 atoms, 175 k-points): from 10 s (1 step) to 21 s (5 steps) on 16 vCPUs (AMD EPYC), summing to 2.0 min.", "r²SCAN single point with band energies, 3 runs (16 atoms): from 8 s (45 k-points, bands at 61 k-points) to 8 s (36 k-points, bands at 60 k-points) on 16 vCPUs (AMD EPYC), summing to 24 s.", "Together these used 39 vCPU-minutes."]}}